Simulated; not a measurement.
{"formula": "TlDyTe2", "space_group": "R-3m", "property": "electric field gradients and quadrupole couplings", "method": {"name": "r²SCAN+rVV10", "program": "our DFT code", "known_error": "In our tests on 74 crystals, 83 quadrupole couplings of various elements lay typically 10% from the measured ones, and within 25% four times in five, though small ones can be far off."}, "notes": ["The gradients are for atoms at rest. Vzz is the tensor's principal value of largest size.", "Spin–orbit coupling is left out, which can move the gradients at and beside Tl and Te. In our tests it moved some heavy elements' by next to nothing, and Bi's in Bi₂Se₃ by over half.", "We haven't compared a gradient at Tl with measurement, so the known error doesn't cover it.", "The remaining notes are on the crystal's structure and ground state.", "Dy is calculated as trivalent, with its 4f electrons held in the core, so their moment and levels are left out. Its PAW file is pslibrary's, regenerated with an added f projector that was set by agreement with VASP.", "Without spin–orbit coupling, a narrow gap in r²SCAN+rVV10 of a compound of Sb, Te, Hg or Tl can be too wide as well as too narrow.", "With spin–orbit coupling a gap in r²SCAN+rVV10 is usually too narrow, so it needn't be nearer the real one than the gap without.", "The ground state's values with spin–orbit coupling are our DFT code's without it, plus the changes that VASP finds in r²SCAN, since our DFT code can't add it with our PAW files that hold 4f electrons in the core."], "caution": "The crystal's structure or ground state is in some doubt; see the notes after the results.", "structure": {"cell": {"a": 4.399, "c": 24.271}, "sites": [["Tl", "3a", 0, 0, 0], ["Dy", "3b", 0, 0, 0.5], ["Te", "6c", 0, 0, 0.2384]], "relaxed_in": "r²SCAN+rVV10", "starting_structure": "a calculated one from the Materials Project"}, "values": {"sites": {"Tl": {"Vzz_1e21_V_per_m2": -3.27, "asymmetry": 0.0}, "Dy": {"Vzz_1e21_V_per_m2": null}, "Te": {"Vzz_1e21_V_per_m2": 3.51, "asymmetry": 0.0, "Vzz_axis": "along c"}}}, "ground_state": {"method": "r²SCAN+rVV10", "program": "our DFT code", "energy_above_hull_meV_per_atom": 0, "magnetic_order_without_4f_moments": "none"}, "notes_on_the_results": {"notes": ["In 10²¹ V/m², Vzz comes out as −0.92 (asymmetry 0.00) at Dy. That isn't given as a value, since the 4f electrons are frozen as a round shell, which leaves out their own gradient.", "By Löwdin's projections, Te's p orbital along the axis of Vzz holds 1.50 electrons, and the two across it 1.54 each on average. These counts move charge from anions to cations, so they compare only between sites with like neighbours, and to about 0.03 electron. In our tests an imbalance of under 0.2 electron followed the gradient poorly.", "The remaining notes are on the crystal's structure and ground state.", "The ground state's band edges weren't searched for again with spin–orbit coupling, so its gap with that may be too wide."]}, "run_times": {"this_property": ["Our DFT code, r²SCAN+rVV10 single point with electric field gradients (4 atoms, 338 k-points): 6 s on 4 vCPUs (AMD EPYC).", "Our DFT code, r²SCAN+rVV10 single point (4 atoms, 338 k-points): 11 s on 4 vCPUs (AMD EPYC).", "Together these used 68 vCPU-seconds."]}}